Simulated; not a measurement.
{"formula": "CaFe2Sb2(PO4)6", "space_group": "R-3", "property": "altermagnetism and spin splitting", "method": {"name": "r²SCAN+U (U = 2.5 eV on Fe)", "program": "dft", "known_error": "Its classing of a given order agreed with a second analysis for all 137 antiferromagnets in our tests, so it is as sure as the calculated order and structure."}, "notes": ["These values belong to the calculated collinear order, which may well not be the real one, and another order would have others.", "The values leave out spin–orbit coupling.", "The remaining notes are on the crystal's structure and ground state.", "In our tests on oxides, the gap in r²SCAN with a U missed measured ones by 0.5 eV on average, and was about as often too wide as too narrow.", "r²SCAN+U can choose the wrong magnetic order, or give one to a crystal that really has none."], "structure": {"cell": {"a": 8.283, "c": 22.412}, "sites": [["Ca", "3a", 0, 0, 0], ["Fe", "6c", 0, 0, 0.147], ["Sb", "6c", 0, 0, 0.351], ["P", "18f", 0.0028, 0.2924, 0.7498], ["O", "18f", 0.0087, 0.8055, 0.1928], ["O", "18f", 0.0337, 0.1985, 0.0843], ["O", "18f", 0.0828, 0.2255, 0.6978], ["O", "18f", 0.0873, 0.2219, 0.4008]], "relaxed_in": "r²SCAN+U (U = 2.5 eV on Fe)", "starting_structure": "a calculated one from the Materials Project"}, "values": {"is_altermagnet": false, "largest_spin_moment_within_a_sphere_μB": 4.05}, "ground_state": {"method": "r²SCAN+U", "program": "dft", "energy_above_hull_meV_per_atom": 0, "magnetic_order": "antiferromagnetic"}, "notes_on_the_results": {"notes": ["In the calculated order, spins are opposed in all of the Fe–Fe pairs at 4.86 Å and in all at 6.59 Å. The real crystal's pattern can be another.", "It isn't an altermagnet, since an inversion takes one spin's atoms to the other's, which makes the two spins' bands the same at every k-point. None of the orders that were searched is one."]}}